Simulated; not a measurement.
{"series": "SiN(C(CH3)(NCH(CH3)2))(CH(CH3)2)*, on the clean faces of conductors", "what_changes": "the face", "about": "These values are gathered from the members' own records, and the series may have further members that aren't given here. A pair of members is compared in the methods that have both. The methods disagree on it if two put it in opposite orders, each by more than any stated margin, and it's otherwise too close to tell if one is within that margin. Signs are counted likewise. A percentage is null where the mean size is within the margin. Agreement between methods doesn't show that they're right.", "quantities": [{"quantity": "the energy of 8 CH4(g) + 2 NH3(g) + SiH4(g) → SiN(C(CH3)(NCH(CH3)2))(CH(CH3)2)* + 12.5 H2(g), in eV", "methods_and_checks": ["Plane-wave PAW DFT. rev-vdW-DF2 made the structures and vibrations, from starts that learned potentials proposed, and r²SCAN+rVV10, optB88-vdW and RPBE are single points on those structures. optB88-vdW is close kin to rev-vdW-DF2, so their agreement shows little, and RPBE has no dispersion, so it binds large fragments too weakly. A star marks what is adsorbed. Each fragment is alone in its cell on a clean face, where a film that grows is crowded and rough. Energies are electronic, with no zero-point energy unless they say so. Against 9 binding energies of H, O and small molecules on Ru, Rh and Ir, derived from measurements, the mean absolute error was 0.33 eV (29% of the mean size) in rev-vdW-DF2, 0.49 (43%) in r²SCAN+rVV10, 0.33 (29%) in optB88-vdW and 0.29 (25%) in RPBE. In rev-vdW-DF2, all of them were too strong. RPBE's error is mostly that of NH₃ and two alkanes, which it binds too weakly or not at all. In rev-vdW-DF2, 7 differences between them of over 0.2 eV (0.61 on average) were 25% off, and 100% had the right sign. So rev-vdW-DF2 missed our pass mark (0.2 eV and 25%, with differences under 50% off and 85% right in sign). Trends between faces are barely tested. No measured case had a halogen, a precursor or a large ligand, or was on Mo or a compound."], "members": [{"member": "Co(0001)", "note": "It changes the cell's moment by -1.9 μB in rev-vdW-DF2, but by +0.8 in r²SCAN+rVV10, so their magnetic states may differ.", "rev-vdW-DF2": 4.67, "r²SCAN+rVV10": 5.47, "optB88-vdW": 4.54, "RPBE": 8.18}, {"member": "CoSi(100)", "rev-vdW-DF2": 4.83, "r²SCAN+rVV10": 5.54, "optB88-vdW": 4.81, "RPBE": 8.22}, {"member": "CoSi₂(110)", "rev-vdW-DF2": 4.51, "r²SCAN+rVV10": 5.19, "optB88-vdW": 4.51, "RPBE": 7.79}, {"member": "CoSi₂(111)", "rev-vdW-DF2": 4.46, "r²SCAN+rVV10": 4.96, "optB88-vdW": 4.5, "RPBE": 7.48}, {"member": "Cu(111)", "rev-vdW-DF2": 5.65, "r²SCAN+rVV10": 6.25, "optB88-vdW": 5.52, "RPBE": 8.96}, {"member": "NiSi(010)", "note": "It moves distant atoms of the slab by up to 0.48 Å, so its energy may include a change of the face itself. ", "rev-vdW-DF2": 4.19, "r²SCAN+rVV10": 4.89, "optB88-vdW": 4.23}, {"member": "NiSi(111)", "rev-vdW-DF2": 4.16, "r²SCAN+rVV10": 4.76, "optB88-vdW": 4.17, "RPBE": 7.55}, {"member": "NiSi₂(111)", "rev-vdW-DF2": 5.53, "r²SCAN+rVV10": 6.33, "optB88-vdW": 5.43, "RPBE": 8.76}, {"member": "δ-Ni₂Si(100)", "note": "It moves an atom of the slab by 0.82 Å, so it doesn't simply lie on the face as that was cut.", "rev-vdW-DF2": 4.1, "r²SCAN+rVV10": 4.87, "optB88-vdW": 4.05, "RPBE": 7.3}]}]}